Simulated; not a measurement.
{"formula": "La6YAl2", "space_group": "C2/m", "property": "magnetic moments under pressure", "method": {"name": "r²SCAN, from cells of slightly less and more volume with the shape and atoms relaxed, at 0 K", "program": "dft", "known_error": "In our tests of r²SCAN on three strongly magnetic metals, the net moment's fall with pressure was within 12% of the measured one in two of them, but three times too small in YFe₂, and in 29 crystals whose d ln m/d ln V was 1 or more, another meta-GGA found no magnetic order in half, and typically differed by a factor of two in the rest."}, "caution": "The crystal's structure or ground state is in some doubt; see the notes after the results.", "structure": {"cell": {"a": 13.381, "b": 3.853, "c": 12.123, "beta": 108.16}, "sites": [["La", "4i", 0.0338, 0, 0.3287], ["La", "4i", 0.3049, 0, 0.3957], ["La", "4i", 0.3199, 0, 0.1243], ["Y", "2a", 0, 0, 0], ["Al", "4i", 0.3548, 0, 0.8182]], "relaxed_in": "r²SCAN", "starting_structure": "a calculated one from the Alexandria database"}, "values": {"log_moment_slope_with_log_volume": 1.78, "hydrostatic_bulk_modulus_GPa": 31.7}, "ground_state": {"method": "r²SCAN", "program": "dft", "energy_above_hull_meV_per_atom": 46, "magnetic_order": "antiferromagnetic", "kind_of_order_is_decided_in_this_method": false}, "notes_on_the_results": {"notes": ["With 2% less and more volume (steps of 0.02 in ln V), and the shape and atoms relaxed, in the same magnetic order, the pressure changes by +0.65 and −0.62 GPa, which is a bulk modulus of 31.7 GPa. Each 1% of volume changes a by 0.20%, b by 0.34% and c by 0.51%, and the angles too.", "The integral of the spin density's size, which is 0.40 μB per atom, changes by −4.14% when squeezed and by +2.97% when stretched, so d ln m/d ln V is 1.78.", "The remaining notes are on the crystal's structure and ground state.", "The magnetic order is undecided, since the lowest states are too close to rank with confidence. DFT often gives a metal weak moments that the real one lacks, so this one's may not be real."]}, "run_times": {"this_property": ["r²SCAN relaxation in a fixed cell, 9 runs (18 atoms, 216 k-points, spin-polarised): from 94 s (1 step) to 8.1 min (4 steps) on 16 vCPUs, summing to 45 min."]}}